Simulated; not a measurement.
{"formula": "Ce2AmBi3", "space_group": "P-3m1", "property": "orbital make-up of the electronic states", "method": {"name": "r²SCAN+rVV10, with Löwdin's projections of the states", "program": "our DFT code", "known_error": "In our tests on 61 crystals, our DFT code and VASP agreed within 0.05 eV on a centre and 1 point on a share nine times in ten, but another choice of orbitals often changes a share by 10 to 60% of itself, and typically moves a centre by 0.1 eV, or by 0.3 for an early metal's d and 0.7 for a metal's p."}, "notes": ["Our DFT code projects the states on free atoms' orbitals, made orthogonal by Löwdin's method, and our own script averages over energy, so counts and shares are approximate.", "A shell's centre is the mean energy of the middle 80% of its filled states, over all its element's atoms, and its marks are the means around their 10% and 90% points. Its count includes its share of the bonds, so a formally empty shell has one too.", "Energies are from the Fermi level, and states are counted down to −12 eV, or −17 for Ce 5d, Am 6d, Bi 6s and Bi 6p. A shell may have gaps between its marks, so its centre is a mean and needn't be a level. Weight in a distant band can pull a mark far out, and the centre too.", "In reality the 5f states of Am are much changed by spin–orbit coupling and by correlation, which are left out, so their figures are only a rough guide.", "Densities of states are of both spins, and are converged to about 5%, except beside narrow peaks and in dips. Those at the Fermi level are averaged over about 0.1 eV, so beside a steep edge they take in its tail.", "The rest of the states lies in shells that aren't named, such as most elements' outer s, or in no orbital, as between the atoms. Most metals' empty p shells aren't projected on, so their neighbours' counts and shares take in part of that weight.", "The d shells of Ce and Am are wide enough to take in part of the neighbours' states, so their weight in the filled states and at the Fermi level can be too high.", "These states are calculated without spin–orbit coupling, which would split Bi 6p and Ce 4f.", "The remaining notes are on the crystal's structure and ground state.", "Nearly all the compounds of Am from which the hull is built are copies of like elements' compounds, so a missing competing phase is likelier than usual.", "r²SCAN leaves the 4f electron of trivalent Ce at the Fermi level, which can make an insulator a metal. A partly filled 4f shell has several states in r²SCAN, and a calculation can end in one that is up to 0.1 eV per atom above the lowest.", "A partly filled 5f shell has several states in r²SCAN, and a calculation can end in one that is up to 0.1 eV per atom above the lowest, with another gap and another ranking of the magnetic orders. In our tests, r²SCAN's volumes for metals with moments on americium ran from 4 to 15% too large. In our tests against measurement, r²SCAN bound trivalent americium too weakly, by about 0.8 eV for each Am atom, and tetravalent by 0.4. So it can make americium divalent where it really isn't.", "The ground state's moments on americium are the spins alone, without the orbital moments that spin–orbit coupling brings. In trivalent americium, the usual kind, the orbital moment cancels the spin, so americium may really have no moment.", "DFT can miss strong correlation in the 5f bands of americium, so the real states at the Fermi level may be quite different.", "r²SCAN+rVV10 can give a metal moments that are too large, or that the real one lacks, and can choose the wrong order."], "caution": "The crystal's structure or ground state is in some doubt; see the notes after the results.", "structure": {"cell": {"a": 4.606, "c": 11.307}, "sites": [["Ce", "2d", "1/3", "2/3", 0.3314], ["Am", "1a", 0, 0, 0], ["Bi", "1b", 0, 0, 0.5], ["Bi", "2d", "1/3", "2/3", 0.8348]], "relaxed_in": "r²SCAN+rVV10", "starting_structure": "a guess, made by putting other elements into another crystal's structure, with its cell estimated from like compounds, by learned potentials and a fit to DFT's volumes"}, "values": {"filled_shells": {"Ce 5d": {"electrons_per_atom": 1.9, "centre_eV": null, "lower_mark_eV": null, "upper_mark_eV": -0.6}, "Ce 4f": {"electrons_per_atom": 1.2, "centre_eV": -0.16, "lower_mark_eV": -0.9, "upper_mark_eV": 0.0}, "Am 6d": {"electrons_per_atom": 1.9, "centre_eV": null, "lower_mark_eV": null, "upper_mark_eV": -0.5}, "Am 5f": {"electrons_per_atom": 6.6, "centre_eV": -0.44, "lower_mark_eV": -0.9, "upper_mark_eV": -0.2}, "Bi 6s": {"electrons_per_atom": 1.6, "centre_eV": -10.04, "lower_mark_eV": -10.3, "upper_mark_eV": -9.8}, "Bi 6p": {"electrons_per_atom": 3.6, "centre_eV": -1.5, "lower_mark_eV": -2.7, "upper_mark_eV": -0.6}}, "states_at_the_fermi_level_per_eV_per_atom": 1.27, "mean_states_per_eV_per_atom_in_ranges_from_the_fermi_level": {"−1.5 to 0 eV": 2.09, "−0.3 to 0 eV": 2.05, "0 to 0.3 eV": 0.52, "0 to 1.5 eV": 1.06}, "shares_at_the_fermi_level_percent": {"Ce 4f": 63, "Am 5f": 19, "Bi 6p": 10, "Ce 5d": 4, "Am 6d": 2, "the rest": 1}, "states_at_the_fermi_level_per_eV_per_atom_of_its_element": {"Ce 5d": 0.17, "Ce 4f": 2.41, "Am 6d": 0.16, "Am 5f": 1.46, "Bi 6s": 0.004, "Bi 6p": 0.26}}, "ground_state": {"method": "r²SCAN+rVV10", "program": "our DFT code", "energy_above_hull_meV_per_atom": 33, "magnetic_order": "ferromagnetic", "kind_of_order_is_decided_in_this_method": false}, "notes_on_the_results": {"notes": ["Part of Ce 5d lies far down, among the s bands, which pull its lower mark down to −7.0 eV, and can pull its centre too, which comes out at −1.71 eV, so neither is given as a value.", "Part of Am 6d lies far down, among the s bands, which pull its lower mark down to −10.0 eV, and can pull its centre too, which comes out at −2.46 eV, so neither is given as a value.", "Within 1.5 eV of the Fermi level the density of states, per eV and atom and averaged over about 0.1 eV, is highest (3.75) at +0.90 eV. It stays above half of that from +0.78 to +1.03 eV. Within 1.5 eV of the Fermi level it is lowest (0.093) at +0.45 eV.", "The remaining notes are on the crystal's structure and ground state.", "The magnetic order is undecided, since the lowest states are too close to rank with confidence."]}, "run_times": {"this_property": ["Our DFT code, r²SCAN+rVV10 single point with density of states (6 atoms, 324 k-points, 1,734-point k-mesh for the density of states, spin-polarised): 44 s on 16 vCPUs (Intel Xeon)."]}}